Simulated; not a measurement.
{"formula": "BaInAsO", "space_group": "Pmc2_1", "property": "refractive index and optical absorption", "method": {"name": "r²SCAN+rVV10 by independent particles, moved to HSE06's gap, without excitons, local fields, phonons or spin–orbit coupling", "program": "dft", "known_error": "In our tests on 54 crystals with direct gaps over 1.2 eV, it missed the refractive index measured below the gap by 3% on average, while Abbe numbers were about a quarter too high, and absorption near the edge was often only half the measured."}, "notes": ["The onsets share the error of HSE06's gap. In our tests on 150 semiconductors to which it gave 1 to 4 eV, HSE06 missed the measured gap by 0.3 eV on average, and was up to about 1 eV too narrow in ionic ones.", "The remaining notes are on the crystal's structure and ground state.", "The gap of an oxide of Zn, Cd, In or tetravalent Sn in r²SCAN+rVV10 is often half the real one."], "caution": "Some of these results are doubtful; see the notes after them.", "values": {"refractive_index_at_long_wavelengths": 2.49, "electronic_permittivity": 6.2, "refractive_index_at_589_nm": 2.86, "refractive_index_at_589_nm_by_polarisation": {"along a": 3.35, "along b": 2.69, "along c": 2.48}, "birefringence_at_long_wavelengths": 0.429, "birefringence_at_589_nm": 0.868, "abbe_number": null, "onset_of_direct_absorption_at_1_per_μm_eV": 2.0, "onset_above_band_gap_eV": 0.92, "onset_of_direct_absorption_at_10_per_μm_eV": 2.57, "direct_absorption_at_589_nm_per_μm": 1.5, "efficiency_of_an_ideal_solar_cell_0.5_μm_thick_by_direct_absorption_percent": 14.2}, "structure": {"cell": {"a": 4.425, "b": 7.638, "c": 6.574}, "sites": [["Ba", "2a", 0, 0.237, 0], ["In", "2b", 0.5, 0.3653, 0.4239], ["As", "2a", 0, 0.1992, 0.5032], ["O", "2b", 0.5, 0.3933, 0.0884]], "relaxed_in": "r²SCAN+rVV10", "starting_structure": "a calculated one from the Open Quantum Materials Database"}, "ground_state": {"method": "r²SCAN+rVV10", "program": "dft", "energy_above_hull_meV_per_atom": 83, "magnetic_order": "none"}, "notes_on_the_results": {"notes": ["Every transition is moved up by 0.50 eV, which makes the least direct gap 1.50 eV, as in HSE06. The band gap in HSE06 is 1.08 eV, and without phonons nothing is absorbed between the two.", "The transition across r²SCAN+rVV10's least direct gap, at Γ, is weak: its Kane energy 2|p|²/m is 0.48 eV, as a mean over polarisations (0.00 along a, 0.00 along b and 1.4 along c). The first transition at that point whose mean Kane energy is 1 eV or more lies 0.78 eV higher.", "Direct absorption that is under 1 per μm, but can still matter in a thick piece, begins at the least direct gap of 1.50 eV.", "Some polarisation reaches 1 per μm at 1.55 eV, and at 2.26 eV all of them do, a spread of 0.71 eV. By axis, it is first reached at 2.26 eV along a, 2.03 eV along b and 1.55 eV along c.", "Up to 9 eV, the mean ε₂, smoothed by 0.1 eV, has peaks of 7.4 at 3.6 eV, 6.4 at 4.9 eV and 7.0 at 5.7 eV.", "Light of 589 nm lies above the direct gap, so the index there is the real part of a complex one, which we haven't tested and which can change fast with the wavelength. The mean index rises by 0.3012 from 656 to 486 nm, for an Abbe number of 6.2, which doesn't count, since the crystal absorbs at or near those wavelengths.", "Sunlight (AM1.5G) offers 44.6 mA/cm² above the band gap of 1.08 eV, of which a film 500 nm thick on a mirror, with no reflection at its front, absorbs 20.1 by direct transitions. With only the radiative loss of a perfect absorber with that gap, a film's efficiency would be 14.2%. With so indirect a gap a real film also absorbs with a phonon's help, as silicon does, and could be far more efficient."]}, "run_times": {"this_property": ["HSE06 single point with band energies (8 atoms, 72 k-points, bands at 1 k-point): 29 s on 16 vCPUs (AMD EPYC).", "r²SCAN+rVV10 single point with independent-particle optics, 2 runs (8 atoms, 144 k-points): 39 s (1 k-point for the optics, 23 empty bands) and 6.3 min (51 empty bands, k·p interpolation between the k-points) on 4 vCPUs (AMD EPYC).", "Together these used 36 vCPU-minutes."]}}